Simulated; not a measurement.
{"formula": "Y3Cu4Si4", "space_group": "Immm", "property": "phonon-limited electrical resistivity", "method": {"name": "Harmonic phonons and their coupling to the electrons by linear response in r²SCAN, without spin–orbit coupling, and then the Boltzmann equation, whose result our own script scales to the converged plasma energy", "program": "dft", "known_error": "In our tests it gave 0.35 to 1.6 times the measured resistivities of 37 compounds, and typically 0.85 times."}, "notes": ["The mesh of phonons stands for a supercell 12 Å wide. The electrons' smearing of 0.4 eV, with which the phonons were calculated, can hide a weak charge-density wave. For the sums over the Fermi surface, the phonons and their coupling were interpolated onto a much denser mesh.", "The resistivity that is given without an axis is the inverse of the conductivity's mean over directions, the mean free path is a mean too, and the plasma energy a root mean square.", "In our tests on 20 superconductors, λ in r²SCAN was typically 1.5 times the value inferred from experiment."], "caution": "Some of these results are doubtful; see the notes after them.", "structure": {"cell": {"a": 4.129, "b": 6.526, "c": 13.664}, "sites": [["Y", "2a", 0, 0, 0], ["Y", "4j", 0.5, 0, 0.3696], ["Cu", "8l", 0, 0.3107, 0.3315], ["Si", "4h", 0, 0.1842, 0.5], ["Si", "4i", 0, 0, 0.2162]], "relaxed_in": "r²SCAN", "starting_structure": "a calculated one from the Materials Project"}, "values": {"resistivity_300K_microohm_cm": 20, "resistivity_by_axis_300K_microohm_cm": {"a": 13, "b": 22, "c": 34}, "resistivity_rise_300K_percent_per_K": 0.38, "resistivity_77K_microohm_cm": 2.7, "resistivity_of_8nm_wire_along_best_of_three_axes_300K_microohm_cm": 32, "current_weighted_mean_free_path_300K_nm": 16, "drude_lifetime_300K_fs": 25, "electronic_thermal_conductivity_by_wiedemann_franz_300K_W_per_m_K": 37, "plasma_energy_eV": 3.1, "plasma_energy_by_axis_eV": {"a": 3.9, "b": 3.0, "c": 2.4}, "root_mean_square_fermi_speed_1e6_m_per_s": 0.57, "states_of_both_spins_at_fermi_level_per_eV_per_atom": 0.19, "electron_phonon_coupling_lambda": 0.17, "transport_electron_phonon_coupling": 0.18, "phonon_energy_below_which_half_of_the_transport_coupling_lies_meV": 19, "phonon_energy_below_which_half_of_the_resistivity_at_77K_lies_meV": 14}, "ground_state": {"method": "r²SCAN", "program": "dft", "energy_above_hull_meV_per_atom": 13, "magnetic_order": "none"}, "notes_on_the_results": {"notes": ["In μΩ cm, the resistivity is 1207 times the transport coupling, λ_tr, over the square of the plasma energy in eV, times 0.93 for how fully 300 K excites the phonons, and times 0.99 for the rest: the current favours the states that scatter least, and the bands change within kT of the Fermi level. The rise with temperature and the value at 77 K are by Ziman's formula, which at 77 K lay 10 to 80% above the full Boltzmann equation in our tests.", "The wire is a square one along a, the best of three directions at right angles, whose walls scatter every electron diffusely. Wires in other directions may differ: in our two tests on cubic metals, they gave up to 7% more in NiAl, and about twice as much in ReO₃.", "The mean free path isn't scaled to the converged plasma energy, and its convergence with the mesh for the Fermi surface wasn't checked. With an eighth of the points on the mesh for the Fermi surface, the resistivity comes out within 1%, and the wire's differs by under 1%. The full mesh's density of states is within 3% of the converged one. The phonons' own mesh wasn't refined. The phonons were calculated directly at none of the wavevectors that would double the primitive cell, so an instability there could be missed."]}, "run_times": {"this_property": ["r²SCAN single point, 2 runs (11 atoms): 8 s (48 k-points) and 25 s (480 k-points) on 4 vCPUs (AMD EPYC).", "r²SCAN relaxation (11 atoms, 240 k-points, 3 steps): 9 s on 16 vCPUs (AMD EPYC).", "r²SCAN DFPT electron–phonon coupling with its ground state, Boltzmann resistivity and Eliashberg equations (11 atoms, 243 k-points, 9-point q-mesh, 4,608-point fine k- and q-mesh): 61 min on 60 vCPUs (Intel Xeon).", "Together these used 61 vCPU-hours."]}}